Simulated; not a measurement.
{"series": "Hf0.5Zr0.5O2 with 4 Gd on cation sites, 2 X on cation sites and 2 anion vacancies, in a cell of 32 formula units, stress-free", "what_changes": "the element X", "about": "These values are gathered from the members' own records, and the series may have further members that aren't given here. A pair of members is compared in the methods that have both. The methods disagree on it if two put it in opposite orders, each by more than any stated margin, and it's otherwise too close to tell if one is within that margin. Signs are counted likewise. A percentage is null where the mean size is within the margin. Agreement between methods doesn't show that they're right.", "quantities": [{"quantity": "the monoclinic (P2₁/c) phase's energy over the polar phase's, in meV per formula unit"}, {"quantity": "the tetragonal (P4₂/nmc) phase's energy over the polar phase's, in meV per formula unit"}, {"quantity": "the polar phase's gap, in eV", "methods_and_checks": ["DFT, from structures that the learned potential PET-MAD proposed. Each semilocal functional has its own relaxations, and any other method is a single point on those of r²SCAN+rVV10. The gap counts a defect's level. The nearest checks against measurements follow. The HSE06 gap, against a film of Hf0.5Zr0.5O2: 6% too high on 1 value (mark 10%). This met our marks."], "agreement": {"margin": 0.03, "all methods": {"on_each_pair's_order": {"agree": 6, "disagree": 0}}, "r²SCAN against r²SCAN+rVV10": {"on_each_pair's_order": {"agree": 6, "disagree": 0}, "mean_difference": -0.0075, "mean_absolute_difference_as_percent_of_the_mean_size": 0.5}, "HSE06 against r²SCAN+rVV10": {"on_each_pair's_order": {"agree": 6, "disagree": 0}, "mean_difference": 1.25, "mean_absolute_difference_as_percent_of_the_mean_size": 35.2}, "PBEsol against r²SCAN+rVV10": {"on_each_pair's_order": {"agree": 3, "disagree": 0}, "mean_difference": -0.517, "mean_absolute_difference_as_percent_of_the_mean_size": 13.1}, "LDA against r²SCAN+rVV10": {"on_each_pair's_order": {"agree": 3, "disagree": 0}, "mean_difference": -0.503, "mean_absolute_difference_as_percent_of_the_mean_size": 12.8}}}, {"quantity": "the barrier to uniform reversal across the cation planes, in meV per formula unit"}, {"quantity": "the barrier on the lowest free path found, in meV per formula unit"}, {"quantity": "the polarisation that reverses across the cation planes, in μC/cm²", "methods_and_checks": ["DFT, from structures that the learned potential PET-MAD proposed. Each semilocal functional has its own relaxations, and any other method is a single point on those of r²SCAN+rVV10. The nearest checks against measurements follow, for r²SCAN+rVV10. The polarisation by the tetragonal route, against spontaneous ones inferred from Y-doped HfO2 films: 12% off on 3 values (mark 20%). This met our marks. That polarisation, against √3 times the remanent one of (111) HfO2 films with Ce, Y or Zr: 2.1 times as large on 5 values (mark 20%); the changes are 46% off; 2 of 2 go the right way. This missed our marks. A remanent value counts only the part of a film that is polar and switches."]}]}